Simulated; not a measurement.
{"formula": "V4SiSe4S4", "space_group": "F-43m", "property": "surface energy and band edges", "of": {"face": "(1 1 0)", "termination": "half a plane of Se2S2, with V at 0.36 Å, V2SiSe2S2 at 1.81 Å, V at 3.26 Å and Se2S2 at 3.58 Å beneath it as cut"}, "method": {"name": "r²SCAN on a slab, with HSE06 for the band edges that are marked so", "program": "dft", "known_error": "Magnets with a gap are untested, and on ten faces of other crystals ionisation energies were on average 0.8 eV too low in r²SCAN and 0.4 eV off in HSE06, and up to 1.7 and 1.1 too low."}, "notes": ["Those differ slightly, which adds to the error of any difference between the runs, and can by itself fail a check.", "The moments are sizes, for each element's outermost atoms, however deep those lie. Each is within a sphere whose radius is about 0.4 of its atom's shortest bond, so a change in that bond at the face changes the value by that alone.", "The cut leaves half of one plane on each side, and a face that ends in a whole plane can have very different values.", "The cut breaks 11.1 V–Se (2.70 Å) bonds per nm², for the two new faces together.", "The slab's atoms weren't shaken in DFT, so any distortion that orders the orbitals at the face may have been missed. In our tests with a U on six faces whose ions have a choice of orbitals, shaking lowered two surface energies, by 12 and 23%.", "The slab is bare and stoichiometric. A learned potential (PET-OMat) chose its cut and starting positions, from which r²SCAN relaxed it, with its middle held. A reconstruction may have been missed.", "The remaining notes are on the crystal's structure and ground state.", "r²SCAN can choose the wrong magnetic order, or give one to a crystal that really has none."], "caution": "Some of these results are doubtful; see the notes after them.", "structure": {"cell": {"a": 10.074}, "sites": [["V", "16e", 0.3971, 0.3971, 0.3971], ["Si", "4a", 0, 0, 0], ["Se", "16e", 0.1323, 0.1323, 0.1323], ["S", "16e", 0.6234, 0.6234, 0.6234]], "relaxed_in": "r²SCAN", "starting_structure": "a calculated one, made by putting other elements into a structure from the Materials Project or the Crystallography Open Database and relaxing it with the learned potential PET-OMat", "slab": {"atoms": 78, "thickness_A": 21.3, "surface_cell": {"a": 7.09, "b": 10.16, "gamma": 90.0}}}, "values": {"surface_energy_J_per_m2": 0.52, "ionisation_energy_eV": 5.35, "electron_affinity_eV": 5.06, "ionisation_energy_hse06_eV": 5.86, "electron_affinity_hse06_eV": 4.44, "gap_at_face_eV": 0.28, "tensile_surface_stress_averaged_over_directions_N_per_m": 0.6, "outer_atoms_move_out_from_slab_middle_A": {"S": -0.1, "Se": -0.09}, "moment_within_spheres_of_topmost_atoms_μB": {"V": 0.96}, "their_moment_within_spheres_in_the_crystal_μB": {"V": 1.35}}, "ground_state": {"method": "r²SCAN", "program": "dft", "energy_above_hull_meV_per_atom": 25, "magnetic_order": "antiferromagnetic", "kind_of_order_is_decided_in_this_method": false}, "notes_on_the_results": {"notes": ["The slab was started in the crystal's magnetic order, and no other was tried, but the spins of some V atoms near a face turned over.", "In HSE06 the crystal and the slab may have their open shells in different states, so its band edges are less sure.", "The remaining notes are on the crystal's structure and ground state.", "The magnetic order is undecided, since the states that were compared may fill their orbitals differently.", "In its magnetic order, a distortion strains the crystal by up to 0.9% and shifts atoms by up to 0.02 Å, which is averaged out in the structure that is given.", "Calculated moments can open a gap as narrow as this crystal's in one that is really a metal, as r²SCAN's do in TaSe₂, though a real gap may also be wider."]}, "run_times": {"this_property": ["The learned potential PET-OMat, first guess at the structure, which DFT may not use (26 atoms): 10 s on 4 vCPUs (Intel Xeon).", "The learned potential PET-OMat, screening and relaxations of candidate slabs, 4 runs: from 68 s (at most 96 atoms, 1 face) to 3.2 min (at most 180 atoms, 2 faces) on 16 vCPUs (AMD EPYC), summing to 8.8 min.", "r²SCAN relaxation in a fixed cell, 5 runs (spin-polarised, cell with vacuum): from 60 s (52 atoms, 16 k-points, 6 steps) to 11 min (130 atoms, 9 k-points, 6 steps) on 16 vCPUs (AMD EPYC), summing to 22 min.", "r²SCAN single point, 12 runs (spin-polarised): from 16 s (26 atoms, 4×4×4 k-mesh) to 5.2 min (130 atoms, 9 k-points, cell with vacuum) on 16 vCPUs (AMD EPYC), summing to 16 min.", "r²SCAN single point with band energies, 3 runs (spin-polarised, cell with vacuum): from 1.9 min (78 atoms, 16 k-points, bands at 10 k-points) to 11 min (130 atoms, 9 k-points, bands at 10 k-points) on 16 vCPUs (AMD EPYC), summing to 17 min.", "r²SCAN single point with band energies, 2 runs (26 atoms, bands at 1 k-point, spin-polarised): 25 s (18 k-points) and 30 s (32 k-points) on 4 vCPUs (AMD EPYC).", "HSE06 single point with band energies (26 atoms, 18 k-points, bands at 3 k-points, spin-polarised): 52 s on 16 vCPUs (AMD EPYC).", "HSE06 single point with band energies (26 atoms, 18 k-points, bands at 3 k-points, spin-polarised): 90 s on 32 vCPUs (AMD EPYC).", "PBEsol+U single point, 3 runs (26 atoms, 4 k-points, spin-polarised): 13 to 72 s each on 4 vCPUs, summing to 1.9 min.", "PBEsol+U search for the lowest filling of the orbitals (26 atoms, 4 k-points, spin-polarised, light settings): 5.5 min on 4 vCPUs (Intel Xeon 6975P-C).", "PBEsol+U single point (26 atoms, 4 k-points, spin-polarised): 19 s on 4 vCPUs (Intel Xeon 6975P-C).", "HSE06 single point, 2 runs (52 atoms, spin-polarised, cell with vacuum): 16 min (9 k-points) and 17 min (6 k-points) on 16 vCPUs (AMD EPYC).", "HSE06 single point (78 atoms, 4 k-points, spin-polarised, cell with vacuum): 9.9 min on 32 vCPUs (Intel Xeon).", "r²SCAN relaxation in a fixed cell (52 atoms, 12 k-points, spin-polarised, cell with vacuum, 6 steps): 21 min on 16 vCPUs (AMD EPYC).", "Together these used 38 vCPU-hours.", "These runs were for 3 cuts of its faces together."]}}